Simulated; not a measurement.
{"property": "XPS core-level shifts at a defect", "host": "β-Si₃N₄", "formula": "Si3N4", "space_group": "P6_3/m", "defect": "a vacancy of Si next to an interstitial H", "symbol": "v_Si–H_i(-3)", "charge": -3, "series": ["Core-level shifts of the host's atoms around an interstitial guest next to a vacancy of Si in β-Si₃N₄"], "method": "Every value is calculated by DFT, and not measured, in the plane-wave PAW program VASP 6.6.1. The cell has 168 sites, on a lattice from r²SCAN in our DFT code, with one mean-value k-point, a cutoff of 410 eV and the PAW files H, N and Si_GW. The start is the lowest state of this charge in an earlier search of many sites, shapes and spins, in r²SCAN and HSE06. Its relaxation is in the meta-GGA r²SCAN, as a closed shell. That state's bonds, charges and core levels are used to choose at most three atoms, within 5.5 Å of the defect. On that structure, r²SCAN, the screened hybrid HSE06 and the GGA PBEsol give each one's binding energy as the difference of two total energies (ΔSCF), without and with a whole core hole. Its electron leaves the cell, the valence electrons relax, and the atoms and the other core electrons are held. The hole has no spin, and there is no spin–orbit coupling. Such an energy holds a constant of the PAW file, so only its shift is given, from a reference in the same supercell. Our own code aligns each cell with the perfect one by its far atoms' core levels, and takes out the potential of a charged defect's images, as Kumagai and Oba's point charges (Phys. Rev. B 89, 195205) in the crystal's calculated static permittivity. Bader charges are from critic2, with the smooth valence density summed in the whole density's basins, so they can differ from all-electron ones. The warm-ups start from neutral atoms' density, which in a charged cell draws a harmless warning from VASP's mixer (BRMIX).", "definitions": "A positive shift is to a higher binding energy. It's that between two peaks of one sample, with one Fermi level, in the limit of few defects. A defect that moves the Fermi level also moves all the peaks together, which isn't counted. A charged defect's own potential is counted, with no screening by free carriers or by a nearby defect of the other sign. The initial-state part is from the Kohn–Sham core level in the ground state, and the screening part is the rest, which is negative where the electrons screen the hole better than at the reference. The final state is the one that an SCF with a closed shell reached, and there are no satellites, widths or intensities. Few atoms lie beside a dilute defect, so a shift doesn't show that its peak could be seen. A small v is a vacancy.", "lab_check": "This method missed its lab check, whose mark was a mean miss of 25%. On 36 shifts of a host's atom with one or two known bonds changed, r²SCAN's mean miss was 0.63 eV, or 56% of the measured shifts' mean size (59% in HSE06 and 52% in PBEsol). Of the 34 that were measured at 0.3 eV or more, it gave 33 the right sign and 1 almost no shift, but it gave the smaller shift of Si–H in silicon the wrong sign. All are lines of O, C, Si, Ge or As, so no metal's line was checked, and none was measured at a lone defect in a bulk crystal. They are of the same bond at a surface, at an interface or in a film, where its strain, screening and charge differ. Our shift was too large in 13 of the 14 where our defect was charged (mostly O–H), and too small in 15 of the 22 where it was neutral. On 6 shifts between two forms of a guest, mostly in heavily doped or implanted samples, r²SCAN's mean miss was 2.55 eV (89%), with every sign right. Most of that miss is from two shifts in SiO₂ between forms of opposite charge, which it made about 2.5 times too large.", "known_error": "In our tests in r²SCAN, a cell about twice as large moved 35 shifts at 16 charged defects by a mean 0.02 eV (1.5% of their mean size) and at most 0.08, and 12 shifts at 6 neutral ones by a mean 0.04 eV (6%) and at most 0.15, at a deep defect in silicon. A cutoff of 600 eV with harder PAW files for the light elements moved 20 shifts by a mean 0.01 eV (0.7%). Like atoms' core levels in the perfect cells differ by up to 0.04 eV, and mostly by under 0.01, so a shift of under 0.1 eV means little. Searching 61 defects again, with three times the random moves, found a lower state at 7 of their 183 stable charges (4%).", "notes": ["H has no core level.", "In our tests on a few gas molecules, the frozen core of this PAW file for Si made Si 2p shifts about 10% larger than all-electron ΔSCF's in PySCF with bonds to F or Cl, and about 20% with bonds to O."], "lines": [{"line": "N 1s", "atom": "N2", "which": "an N that is bonded to H, and is on or near a site of its own, 1.0 Å from the nearest part of the defect", "neighbours_in_r²SCAN": "1 H at 1.03 Å and 2 Si at 1.68 Å", "Bader_charge_in_r²SCAN_e": -2.08, "against": "the line of N on the same kind of site in the perfect crystal", "shift_eV": {"r²SCAN": -1.77, "HSE06": -1.81, "PBEsol": -1.77}, "shift_from_the_mean_line_of_all_its_sites_eV": {"r²SCAN": -2.07, "HSE06": -2.11, "PBEsol": -2.05}, "agreement_between_methods": "The three methods agree on the sign. They span 0.04 eV, or 2% of their mean size.", "parts_in_r²SCAN_eV": {"initial_state": -2.0, "screening": 0.23}, "alignment_and_images_included_in_r²SCAN_eV": -1.36, "reference_sites_in_r²SCAN": [{"share": 0.75, "neighbours": "3 Si at 1.73 to 1.74 Å", "Bader_charge_e": -2.31, "shift_from_the_mean_eV": 0.1}, {"is_this_atom's": true, "share": 0.25, "neighbours": "3 Si at 1.73 Å", "Bader_charge_e": -2.31, "shift_from_the_mean_eV": -0.3}]}, {"line": "N 1s", "atom": "N4", "which": "of the N at and around the defect, the one with the largest initial-state shift, which is on or near a site of its own, 1.9 Å from the nearest part of the defect", "neighbours_in_r²SCAN": "2 Si at 1.62 Å", "Bader_charge_in_r²SCAN_e": -2.21, "against": "the line of N on the same kind of site in the perfect crystal", "shift_eV": {"r²SCAN": -4.02, "HSE06": -4.06, "PBEsol": -3.85}, "shift_from_the_mean_line_of_all_its_sites_eV": {"r²SCAN": -3.92, "HSE06": -3.96, "PBEsol": -3.75}, "agreement_between_methods": "The three methods agree on the sign. They span 0.21 eV, or 5% of their mean size.", "parts_in_r²SCAN_eV": {"initial_state": -3.87, "screening": -0.15}, "alignment_and_images_included_in_r²SCAN_eV": -1.35, "reference_sites_in_r²SCAN": [{"is_this_atom's": true, "share": 0.75, "neighbours": "3 Si at 1.73 to 1.74 Å", "Bader_charge_e": -2.31, "shift_from_the_mean_eV": 0.1}, {"share": 0.25, "neighbours": "3 Si at 1.73 Å", "Bader_charge_e": -2.31, "shift_from_the_mean_eV": -0.3}]}, {"line": "Si 2p", "atom": "Si9", "which": "of the Si at and around the defect, the one with the largest initial-state shift, which is on or near a site of its own, 2.9 Å from the nearest part of the defect", "neighbours_in_r²SCAN": "4 N at 1.62 to 1.79 Å", "Bader_charge_in_r²SCAN_e": 3.08, "against": "the line of Si in the perfect crystal", "shift_eV": {"r²SCAN": -2.37, "HSE06": -2.38, "PBEsol": -2.28}, "agreement_between_methods": "The three methods agree on the sign. They span 0.10 eV, or 4% of their mean size.", "parts_in_r²SCAN_eV": {"initial_state": -2.35, "screening": -0.02}, "alignment_and_images_included_in_r²SCAN_eV": -1.32, "reference_sites_in_r²SCAN": [{"neighbours": "4 N at 1.73 to 1.74 Å", "Bader_charge_e": 3.08}]}], "structure_in_r²SCAN": {"shape": "One H lies between the sites, with 1 N at 1.03 Å. A 4-fold site of Si is empty, 0.80 Å from the H.", "largest_force_eV_per_Å": 0.02, "triplet_above_the_closed_shell_at_this_structure_and_k_point_eV": 4.7, "nearest_and_most_shifted_atoms": {"columns": "atom, x, y and z (Å from the defect's middle), Bader charge (e), and initial-state shift (eV; N 1s and Si 2p) from its own site in the perfect crystal, or for one of the defect's own atoms from its reference", "rows": ["H1 -0.364 -0.169 0.000 +0.55 –", "N2 -1.320 -0.555 -0.001 -2.08 -2.00", "N3 0.111 1.955 0.001 -2.21 -3.66", "N4 1.199 -0.455 -1.591 -2.21 -3.87", "N5 1.200 -0.456 1.591 -2.21 -3.86", "Si6 -1.428 -2.236 0.000 +3.09 -1.52", "Si7 -2.590 0.547 -0.001 +3.08 -1.45", "N8 0.131 -2.978 0.002 -2.31 -1.45", "Si9 0.391 0.151 2.855 +3.08 -2.35", "Si10 0.390 0.151 -2.856 +3.08 -2.35", "Si11 0.150 2.798 -1.397 +3.07 -2.22", "Si12 0.149 2.798 1.399 +3.07 -2.22", "Si13 2.728 -0.978 -1.455 +3.07 -2.30", "Si14 2.730 -0.980 1.458 +3.07 -2.30", "N15 -1.239 -0.510 2.939 -2.31 -1.45", "N16 -1.240 -0.511 -2.943 -2.31 -1.45"]}, "primitive_cell_Å": ["0.0000 0.0000 -2.9061", "3.8027 -6.5865 0.0000", "-7.6055 0.0000 0.0000"], "supercell_matrix": [[0, 2, 1], [0, 1, -1], [-4, -1, 0]], "nearest_image_Å": 13.2}, "run_times": ["r²SCAN relaxation in VASP, with core levels and a triplet's single point (168 atoms): 871 s on 16 vCPUs (AMD EPYC).", "r²SCAN relaxation of the perfect cell in VASP, with core levels and Bader charges (168 atoms): 447 s on 16 vCPUs (AMD EPYC).", "r²SCAN single point in VASP, and its Bader charges in critic2, 2 runs (168 atoms): 265 to 322 s each on 16 vCPUs (AMD EPYC).", "r²SCAN single points without a core hole and with each, in VASP, from a semilocal warm-up, 3 runs (168 atoms): 382 to 1,872 s each on 16 vCPUs (AMD EPYC).", "HSE06 single point without a core hole, in VASP, from a semilocal warm-up, 2 runs (168 atoms): 684 to 794 s each on 16 vCPUs (AMD EPYC, Intel Xeon).", "HSE06 single point with a core hole, in VASP, from a semilocal warm-up, 6 runs (168 atoms): 758 to 873 s each on 16 vCPUs (AMD EPYC, Intel Xeon).", "PBEsol single points without a core hole and with each, in VASP, from a semilocal warm-up, 3 runs (168 atoms): 148 to 551 s each on 16 vCPUs (AMD EPYC, Intel Xeon).", "PBEsol single point without a core hole, in VASP, from a semilocal warm-up (168 atoms): 168 s on 16 vCPUs (AMD EPYC)."]}